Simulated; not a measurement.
{"step": "Al(CH3)3I* → Al(CH3)2I* + CH3*", "face": "D0₂₃-ZrAl₃(110)", "about": "Part of a network of reactions for the thermal atomic layer deposition of ZrAl3 on itself. The slab was cut from the crystal at rev-vdW-DF2's lattice (a = 4.007, c = 17.296 Å), and is 8.6 Å thick, with its lowest 57% of atoms held and Al outermost. In rev-vdW-DF2 it had the lowest surface energy of 26 endings of 5 low-index faces that aren't polar, each in its smallest cell, at chemical potentials midway between those of the film's equilibria with its two neighbouring solids. In rev-vdW-DF2's tests of this slab with Cl, CO and an adatom, a finer k-mesh than the energies' moved an energy of adsorption by up to 0.03 eV (1.9%), a wider cell (where the site was the same) by 0.01 eV (0.7%), and more held layers by 0.05 eV (3.6%), where the percentages are of those energies' mean size. The film is taken to be this form of the crystal, though it may grow in another, or be amorphous.", "method": "Plane-wave PAW DFT in our DFT code. rev-vdW-DF2 made the structures and vibrations, from starts that learned potentials proposed, and r²SCAN+rVV10, optB88-vdW and RPBE are single points on those structures. optB88-vdW is close kin to rev-vdW-DF2, so their agreement shows little, and RPBE has no dispersion, so it binds large fragments too weakly. A star marks what is adsorbed. Each fragment is alone in its cell on a clean face, where a film that grows is crowded and rough. Energies are electronic, with no zero-point energy unless they say so. The slab is Al66Zr18, with its lowest 48 atoms held, in a cell of 1.47 nm² by 27.5 Å, with a dipole correction. Its k-mesh is 2×2 shifted for structures and 3×3 shifted for energies, which are extrapolated from a Gaussian smearing of 0.2 eV. Each energy had a search for lower electronic states. rev-vdW-DF2's also tested for a magnet, and the other methods have spin only where it found one. Reactants and products are each at their lowest found, and apart, from runs that aren't among those timed here.", "search": "The learned potential PET-MAD began 18 scans and 40 guesses with the bonds half made, and refined the lowest, which it also tried at 24 other places. Another learned potential climbed from 32 copies of the lowest tops.", "known_errors": ["Against 9 binding energies of H, O and small molecules on Ru, Rh and Ir, derived from measurements, the mean absolute error was 0.33 eV (29% of the mean size) in rev-vdW-DF2, 0.49 (43%) in r²SCAN+rVV10, 0.33 (29%) in optB88-vdW and 0.29 (25%) in RPBE. In rev-vdW-DF2, all of them were too strong. RPBE's error is mostly that of NH₃ and two alkanes, which it binds too weakly or not at all. In rev-vdW-DF2, 7 differences between them of over 0.2 eV (0.61 on average) were 25% off, and 100% had the right sign. So rev-vdW-DF2 missed our pass mark (0.2 eV and 25%, with differences under 50% off and 85% right in sign). Trends between faces are barely tested. No measured case had a halogen, a precursor or a large ligand, or was on Mo or a compound.", "In all 26 whole reactions that were checked against tabulated enthalpies (of metal halides, carbonyls and RuO₄), all four methods put the way from the gaseous precursor to the film too far uphill, by a mean 1.6 to 1.9 eV a molecule (47% to 57% of the mean size). Their spread doesn't show this error, and how it's shared among the steps is unknown.", "A random 162 steps were searched again on PET-MAD alone, about three times as hard and from another seed. In rev-vdW-DF2 its top was over 0.1 eV lower (about 14% of a typical barrier) in 24, and that much higher in 11. Only 10 of the lower ones were converged saddles that lead to the products, and those were at most 0.5 eV lower.", "As a test of the program alone, VASP made r²SCAN+rVV10 single points on the same structures for 1099 steps of smaller fragments without spin. Its barriers differed from our DFT code's by a mean 0.004 eV (0.6% of their mean size), and by at most 0.03."], "outcome": "Its barrier is unknown, which doesn't show that the step is slow. DFT converged no saddle on the lowest proposed path, and gave no sound estimate of its top.", "reaction_energy_eV": {"rev-vdW-DF2": -0.43, "r²SCAN+rVV10": -0.51, "optB88-vdW": -0.31, "RPBE": -0.21, "range": "0.30 eV, 82% of their mean size (0.20 eV without RPBE)", "signs": "agree"}, "run_times": ["a search for a fragment's poses with the learned potential PET-MAD (98 atoms): 662 s on 16 vCPUs (AMD EPYC).", "a search for a step's saddles with the learned potential PET-MAD (98 atoms): 2,492 s on 16 vCPUs (Intel Xeon).", "rev-vdW-DF2 search for a saddle and its ends in our DFT code, with the learned potential PET-MAD choosing the steps, 3 runs (98 atoms): 500 to 2,643 s each on 16 vCPUs (AMD EPYC, Intel Xeon).", "rev-vdW-DF2 relaxation of a slab in our DFT code (84 atoms): 34 s on 16 vCPUs (Intel Xeon).", "rev-vdW-DF2 single point on a slab in our DFT code, with a search for lower electronic states, 2 runs (84 atoms): 20 to 343 s each on 16 vCPUs (AMD EPYC).", "r²SCAN+rVV10 single point on a slab in our DFT code, with a search for lower electronic states (84 atoms): 112 s on 16 vCPUs (AMD EPYC).", "optB88-vdW single point on a slab in our DFT code, with a search for lower electronic states (84 atoms): 71 s on 16 vCPUs (AMD EPYC).", "RPBE single point on a slab in our DFT code, with a search for lower electronic states (84 atoms): 30 s on 16 vCPUs (AMD EPYC).", "searches for saddles and their ends with a learned potential, and not DFT (98 atoms): 33 s on one shared H100.", "rev-vdW-DF2 relaxation of a held top in our DFT code, with the learned potential PET-MAD choosing the steps (98 atoms): 395 s on 16 vCPUs (Intel Xeon)."]}